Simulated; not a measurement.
{"formula": "PtCuGa4", "space_group": "P4/mmm", "property": "Bader charges", "method": {"name": "r²SCAN, with Bader's analysis of the density", "program": "our DFT code", "known_error": "In our tests on over 100 crystals, our DFT code's and VASP's mean charges of an element differed by 0.01 e in the median, and by about 0.3 e at most, in perchlorates, where our DFT code's match a calculation with all the electrons."}, "notes": ["A Bader charge is not an oxidation state: in a salt it's usually smaller, and in an alloy it also counts how the atoms share the space.", "Our own script averages the atoms' charges, and gives any maximum of the density on a bond between two like atoms of a non-metal or metalloid to those atoms.", "Electrons between the atoms, as in an electride, count as an atom's unless the density has a maximum there.", "The values leave out spin–orbit coupling."], "values": {"mean_charges_e": {"Pt": -1.35, "Cu": -0.53, "Ga": 0.47}, "mean_basin_volumes_Å3": {"Pt": 23.4, "Cu": 15.3, "Ga": 15.4}}, "structure": {"cell": {"a": 4.153, "c": 5.811}, "sites": [["Pt", "1a", 0, 0, 0], ["Cu", "1d", 0.5, 0.5, 0.5], ["Ga", "4i", 0, 0.5, 0.2583]], "relaxed_in": "r²SCAN", "starting_structure": "a calculated one from the Alexandria database"}, "ground_state": {"method": "r²SCAN", "program": "our DFT code", "energy_above_hull_meV_per_atom": 0, "magnetic_order": "none"}, "run_times": {"this_property": ["Our DFT code, r²SCAN single point with Bader charges (6 atoms, 864 k-points): 18 s on 4 vCPUs (AMD EPYC)."]}}